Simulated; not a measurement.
{"formula": "HgBeS2", "space_group": "P-4m2", "property": "spin–orbit splittings at the band edges", "method": {"name": "r²SCAN with spin–orbit coupling", "program": "dft", "known_error": "In our tests on 11 semiconductors with no atom heavier than tellurium, r²SCAN's split-off energies were typically 5% under the measured ones (in Carrier and Wei, arXiv:cond-mat/0403409), while its gaps are usually too narrow, and its spin splittings have had only one test against measurement (Sakano et al., arXiv:1205.3005)."}, "notes": ["The bands, and so the gap, were made self-consistent with spin–orbit coupling, with no atom moved.", "The remaining notes are on the crystal's structure and ground state.", "The gap in r²SCAN is typically 20 to 30% too narrow, by our tests."], "values": {"r²SCAN_gap_without_the_coupling_eV": 1.48, "r²SCAN_gap_with_the_coupling_eV": 1.47, "valence_top_at": "Γ", "conduction_bottom_at": "Γ", "valence_spin_splitting_meV": 0, "valence_spin_splitting_coefficient_α_eV_Å": 0.12, "conduction_spin_splitting_meV": 0, "conduction_spin_splitting_coefficient_α_eV_Å": 0.08}, "structure": {"cell": {"a": 3.706, "c": 5.678}, "sites": [["Hg", "1a", 0, 0, 0], ["Be", "1c", 0.5, 0.5, 0.5], ["S", "2g", 0, 0.5, 0.3059]], "relaxed_in": "r²SCAN", "starting_structure": "a calculated one from the Open Quantum Materials Database"}, "ground_state": {"method": "r²SCAN", "program": "dft", "energy_above_hull_meV_per_atom": 101, "magnetic_order": "none"}, "notes_on_the_results": {"notes": ["Without the coupling, neither edge is a threefold level that lies clear of the other bands, so no split-off energy is given.", "Spins at the valence edge: the band's two branches lie within 1 meV of each other. Near Γ they part by 2αk, with a linear coefficient α of 0.12 eV Å across [0 0 1] and next to nothing along it. The two branches carry next to no spin.", "Spins at the conduction edge: the band's two branches lie within 1 meV of each other. Near Γ they part by 2αk, with a linear coefficient α of 0.08 eV Å across [0 0 1] and next to nothing along it. The spins turn the opposite way to k as k goes round the point, in Dresselhaus's pattern. Their component along any one axis makes up at most 50% of their squared length, with each direction of k weighted by its splitting squared. Rashba's pattern makes up 0% of the spins' squared length, with the same weights."]}, "run_times": {"this_property": ["r²SCAN+SOC single point with band energies (4 atoms, 108 k-points, with a search for the band edges over many further k-points): 14 s on 4 vCPUs (AMD EPYC)."]}}